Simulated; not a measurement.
{"formula": "CaThN2", "space_group": "I4_1/amd", "property": "refractive index and optical absorption", "method": {"name": "r²SCAN by independent particles, moved to HSE06's gap, without excitons, local fields, phonons or spin–orbit coupling", "program": "dft", "known_error": "In our tests on 54 crystals with direct gaps over 1.2 eV, it missed the refractive index measured below the gap by 3% on average, while Abbe numbers were about a quarter too high, and absorption near the edge was often only half the measured."}, "notes": ["The onsets share the error of HSE06's gap. In our tests on 150 semiconductors to which it gave 1 to 4 eV, HSE06 missed the measured gap by 0.3 eV on average, and was up to about 1 eV too narrow in ionic ones.", "The remaining notes are on the crystal's structure and ground state.", "The gap in r²SCAN is typically 20 to 30% too narrow, by our tests.", "With spin–orbit coupling a gap in r²SCAN is usually too narrow, so it needn't be nearer the real one than the gap without."], "caution": "Some of these results are doubtful; see the notes after them.", "values": {"refractive_index_at_long_wavelengths": 2.54, "electronic_permittivity": 6.47, "refractive_index_at_589_nm": 2.78, "refractive_index_at_589_nm_by_polarisation": {"across c": 2.8, "along c": 2.75}, "birefringence_at_long_wavelengths": 0.013, "birefringence_at_589_nm": 0.049, "abbe_number": null, "onset_of_direct_absorption_at_1_per_μm_eV": 2.4, "onset_above_band_gap_eV": 0.5, "onset_of_direct_absorption_at_10_per_μm_eV": 2.88, "direct_absorption_at_589_nm_per_μm": 0.92, "efficiency_of_an_ideal_solar_cell_0.5_μm_thick_by_direct_absorption_percent": 16.1}, "structure": {"origin_choice": 2, "cell": {"a": 5.021, "c": 10.628}, "sites": [["Ca", "4a", 0, 0.75, 0.125], ["Th", "4b", 0, 0.25, 0.375], ["N", "8e", 0, 0.25, 0.1444]], "relaxed_in": "r²SCAN", "starting_structure": "a calculated one from the Open Quantum Materials Database"}, "ground_state": {"method": "r²SCAN", "program": "dft", "energy_above_hull_meV_per_atom": 0, "magnetic_order": "none"}, "notes_on_the_results": {"notes": ["Every transition is moved up by 0.59 eV, which makes the least direct gap 1.93 eV, as in HSE06. The band gap in HSE06 is 1.90 eV, and without phonons nothing is absorbed between the two.", "The transition across r²SCAN's least direct gap, at Γ, is forbidden or nearly so: its Kane energy 2|p|²/m is under 0.01 eV. The first transition at that point whose mean Kane energy is 1 eV or more lies 1.02 eV higher.", "Direct absorption that is under 1 per μm, but can still matter in a thick piece, begins at the least direct gap of 1.93 eV.", "Some polarisation reaches 1 per μm at 2.05 eV, and at 2.55 eV all of them do, a spread of 0.51 eV. By axis, it is first reached at 2.05 eV across c and 2.55 eV along c.", "Up to 9 eV, the mean ε₂, smoothed by 0.1 eV, has peaks of 7.4 at 5.5 eV and 7.1 at 7.2 eV.", "Light of 589 nm lies above the direct gap, so the index there is the real part of a complex one, which we haven't tested and which can change fast with the wavelength. The mean index rises by 0.2990 from 656 to 486 nm, for an Abbe number of 6.0, which doesn't count, since the crystal absorbs at or near those wavelengths.", "Sunlight (AM1.5G) offers 16.9 mA/cm² above the band gap of 1.90 eV, of which a film 500 nm thick on a mirror, with no reflection at its front, absorbs 11.0. With only the radiative loss of a perfect absorber with that gap, a film's efficiency would be 16.1%.", "Spin–orbit coupling, which is left out, narrows the least direct gap by 0.32 eV, and may move the onsets by as much. The absorption at 589 nm could then be much stronger. A solar cell's efficiency could be far from this one."]}, "run_times": {"this_property": ["HSE06 single point with band energies (8 atoms, 147 k-points, bands at 4 k-points): 9 s on 16 vCPUs (AMD EPYC).", "r²SCAN single point with independent-particle optics (8 atoms, 128 k-points, 94 bands, k·p interpolation between the k-points): 35 s on 4 vCPUs (Intel Xeon).", "r²SCAN single point with independent-particle optics (8 atoms, 128 k-points, 1 k-point for the optics, 46 empty bands): 12 s on 4 vCPUs (Intel Xeon).", "Together these used 5.5 vCPU-minutes."]}}